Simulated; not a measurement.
{"formula": "AuPSe", "space_group": "Pca2_1", "property": "band gap under pressure", "method": {"name": "r²SCAN+rVV10, from cells of slightly less and more volume with the shape and atoms relaxed, at 0 K", "program": "dft", "known_error": "In our tests of r²SCAN on nine mostly stiff crystals without moments, the gap's dE/d ln V was on average 1.0 eV from the measured one and its dE/dP 7 meV per GPa, though a soft crystal's error per GPa can be many times that."}, "notes": ["Its molecules, chains or layers are only weakly bound to one another, so the modulus, and any slope per GPa, is rough.", "The slopes leave out spin–orbit coupling, which can change them."], "caution": "The crystal's structure or ground state is in some doubt; see the notes after the results.", "structure": {"cell": {"a": 7.961, "b": 5.852, "c": 5.685}, "sites": [["Au", "4a", 0.0022, 0.2317, 0], ["P", "4a", 0.0927, 0.1363, 0.3881], ["Se", "4a", 0.0931, 0.6418, 0.0922]], "relaxed_in": "r²SCAN+rVV10", "starting_structure": "a calculated one from the Alexandria database"}, "values": {"gap_slope_with_pressure_meV_per_GPa": -165, "gap_slope_with_log_volume_eV": 5.66, "least_direct_gap_slope_with_log_volume_eV": 3.27, "hydrostatic_bulk_modulus_GPa": 34.3}, "ground_state": {"method": "r²SCAN+rVV10", "program": "dft", "energy_above_hull_meV_per_atom": 61, "band_gap_eV": 0.38, "band_gap_with_spin_orbit_eV": 0.38, "magnetic_order": "none"}, "notes_on_the_results": {"notes": ["With 1% less and more volume (steps of 0.01 in ln V), and the shape and atoms relaxed, the pressure changes by +0.36 and −0.32 GPa, which is a bulk modulus of 34.3 GPa. Each 1% of volume changes a by 0.92%, b by 0.06% and c by 0.02%.", "The r²SCAN+rVV10 gap changes by −58 meV when squeezed and by +55 meV when stretched, so dE/d ln V is 5.66 eV and dE/dP is −165.3 meV per GPa.", "The least direct gap changes by −33 meV when squeezed and by +32 meV when stretched, so its dE/d ln V is 3.27 eV and its dE/dP is −95.5 meV per GPa.", "The remaining notes are on the crystal's structure and ground state.", "In r²SCAN+rVV10, a gap as narrow as this crystal's is often half the real one, or less."]}, "run_times": {"this_property": ["r²SCAN+rVV10 relaxation in a fixed cell, 6 runs (12 atoms, 150 k-points): from 14 s (1 step) to 33 s (5 steps) on 16 vCPUs, summing to 2.2 min.", "r²SCAN+rVV10 single point with band energies, 3 runs (12 atoms, 96 k-points, bands at 52 k-points): 8 to 14 s each on 16 vCPUs, summing to 34 s.", "Together these used 45 vCPU-minutes."]}}